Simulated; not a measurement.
{"formula": "Cu3Au", "space_group": "Pm-3m", "property": "relaxed structure and ground state", "method": {"name": "SCAN", "program": "VASP 6.6.1", "in_general": "The crystal is relaxed with density functional theory in VASP, a plane-wave PAW code, using SCAN, a meta-GGA functional, with spin. DFT starts from a learned potential's guess (PET-MAD or PET-OMat) where that lies near the starting structure, and from the starting structure too where the guess goes far. A few collinear magnetic orders are tried wherever a moment survives, and the relaxation keeps the starting symmetry unless such an order lowers it. All this is at 0 K, for perfectly ordered crystals, without zero-point energy, spin–orbit coupling, a Hubbard U or long-range dispersion forces. VASP gives the energies, forces and stresses, and our own optimiser moves the atoms and the cell, with the stress corrected for the finite cutoff."}, "values": {"volume_Å3_per_atom": 12.8, "density_g_per_cm3": 12.57, "formation_energy_eV_per_atom": -0.087, "band_gap_eV": 0.0, "magnetic_order": "none"}, "structure": {"cell": {"a": 3.713}, "sites": [["Cu", "3c", 0, 0.5, 0.5], ["Au", "1a", 0, 0, 0]], "relaxed_in": "SCAN", "starting_structure": "a measured one from the Crystallography Open Database", "before_relaxation": {"space_group": "Pm-3m", "cell": {"a": 3.74}, "sites": [["Cu", "3c", 0, 0.5, 0.5], ["Au", "1a", 0, 0, 0]]}}, "measured": ["Measured at an unlisted temperature: a = 3.740 Å (Crystal Structures, page 89, 1973; COD 9013496). The relaxed volume is 2.1% smaller."], "notes_on_the_results": {"notes": ["Relaxed Cu₃Au: space group Pm-3m, 4 atoms in the primitive cell, 12.80 Å³ per atom, 12.57 g/cm³", "Neighbours: Cu has 8 Cu at 2.63 Å and 4 Au at 2.63 Å [cuboctahedron]. Au has 12 Cu at 2.63 Å [cuboctahedron]. The shortest Au–Au distance is 3.71 Å.", "Formation energy: −0.087 eV per atom, from fcc Cu (space group Fm-3m) and fcc Au (space group Fm-3m).", "Magnetism: no moments. No lower state came from starting with parallel spins.", "Band gap (SCAN): none, so it is a metal. The density of states at the Fermi level, averaged over about 0.1 eV, is 0.25 per eV per atom."]}, "run_times": {"this_calculation": ["VASP, SCAN single point, 3 runs (4 atoms, light settings): from 53 s (500 k-points) to 1.9 min (500 k-points, spin-polarised) on 4 vCPUs (AMD EPYC), summing to 4.0 min.", "The learned potential PET-OMat, finite-difference Hessian to precondition DFT's relaxation, 2 runs (4 atoms): 9 to 13 s each on 4 vCPUs.", "VASP, SCAN relaxation (4 atoms, 500 k-points, 3 steps): 4.9 min on 4 vCPUs (AMD EPYC).", "VASP, SCAN relaxation (4 atoms, 2,000 k-points, 3 steps): 3.7 min on 16 vCPUs (AMD EPYC).", "VASP, SCAN single point with band energies (4 atoms, 864 k-points, bands at 85 k-points): 4.6 min on 4 vCPUs (AMD EPYC).", "Together these used 1.9 vCPU-hours."]}}